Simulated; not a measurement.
{"formula": "C5H8N2S", "space_group": "Cmcm", "property": "electric field gradients and quadrupole couplings", "method": {"name": "r²SCAN+rVV10", "program": "dft", "known_error": "In our tests on 74 crystals, 83 quadrupole couplings of various elements lay typically 10% from the measured ones, and within 25% four times in five, though small ones can be far off."}, "notes": ["The gradients are for atoms at rest. Vzz is the tensor's principal value of largest size. A coupling is the size of eQVzz/h, for the isotope's tabulated quadrupole moment Q (Stone, IAEA, INDC(NDS)-0833, 2021). A site's number counts its element's sites in the structure's order.", "Our tests had no ²H, and no ¹⁴N in a molecule. Where water or a CH₃, NH₃ or NH₄ group turns, a measured coupling is an average, and can be far smaller.", "The remaining notes are on the crystal's structure and ground state.", "In a crystal of molecules, the gap in r²SCAN+rVV10 was typically 35 to 45% narrower than by G₀W₀ in our tests."], "values": {"sites": {"C1": {"Vzz_1e21_V_per_m2": -1.01, "asymmetry": 0.41}, "C2": {"Vzz_1e21_V_per_m2": -2.34, "asymmetry": 0.68}, "C3": {"Vzz_1e21_V_per_m2": 3.6, "asymmetry": 0.01}, "H1": {"Vzz_1e21_V_per_m2": 2.77, "asymmetry": 0.09, "isotope": "2H", "quadrupole_coupling_size_MHz": 0.191, "highest_NQR_line_MHz": 0.148}, "H2": {"Vzz_1e21_V_per_m2": 2.87, "asymmetry": 0.11, "isotope": "2H", "quadrupole_coupling_size_MHz": 0.198, "highest_NQR_line_MHz": 0.154}, "H3": {"Vzz_1e21_V_per_m2": 2.63, "asymmetry": 0.07, "isotope": "2H", "quadrupole_coupling_size_MHz": 0.182, "highest_NQR_line_MHz": 0.14}, "N": {"Vzz_1e21_V_per_m2": -6.25, "asymmetry": 0.04, "Vzz_axis": "along c", "isotope": "14N", "quadrupole_coupling_size_MHz": 3.09, "highest_NQR_line_MHz": 2.34}, "S": {"Vzz_1e21_V_per_m2": 21.8, "asymmetry": 0.43, "isotope": "33S", "quadrupole_coupling_size_MHz": 36.7, "highest_NQR_line_MHz": 18.9}}}, "structure": {"cell": {"a": 8.393, "b": 10.968, "c": 6.549}, "sites": [["C", "4c", 0, 0.1231, 0.25], ["C", "8g", 0.0807, 0.9277, 0.25], ["C", "8g", 0.2074, 0.5891, 0.25], ["H", "8g", 0.1323, 0.5083, 0.25], ["H", "8g", 0.1665, 0.8546, 0.25], ["H", "16h", 0.1825, 0.3564, 0.6138], ["N", "8g", 0.1289, 0.0481, 0.25], ["S", "4c", 0, 0.2767, 0.25]], "relaxed_in": "r²SCAN+rVV10", "starting_structure": "a measured one from the Crystallography Open Database"}, "ground_state": {"method": "r²SCAN+rVV10", "program": "dft", "energy_above_hull_meV_per_atom": 170, "magnetic_order": "none"}, "notes_on_the_results": {"notes": ["By Löwdin's projections, N's p orbital along the axis of Vzz holds 1.49 electrons, and the two across it 1.18 each on average. These counts move charge from anions to cations, so they compare only between sites with like neighbours, and to about 0.03 electron. In our tests such counts followed large changes of a gradient, but not always those of about 10%.", "The remaining notes are on the crystal's structure and ground state.", "Its volume ends 7% smaller than in the measured structure from which it began. The calculation leaves out thermal and zero-point expansion."]}, "run_times": {"this_property": ["r²SCAN+rVV10 single point with electric field gradients (32 atoms, 144 k-points): 7 s on 16 vCPUs (AMD EPYC).", "r²SCAN+rVV10 single point (32 atoms, 144 k-points): 11 s on 16 vCPUs (AMD EPYC).", "Together these used 4.8 vCPU-minutes."]}}